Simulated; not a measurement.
{"formula": "Pu3Au4Al2", "space_group": "C2/m", "property": "plasma frequency and Fermi velocity", "method": {"name": "r²SCAN", "program": "The DFT code and BoltzTraP2 26.3.1", "known_error": "In our tests on 28 metals, its plasma frequencies missed the measured ones by 13% in the median and were mostly too high, most of all in the magnets Fe and FeSn, at 1.7 and 2.6 times the measured."}, "notes": ["BoltzTraP2 interpolated the bands from 3326 irreducible k-points. The sums over the Fermi surface are at 300 K, without spin–orbit coupling. The plasma frequency is Drude's, unscreened. All electrons are taken to have one mean free path λ, which isn't calculated. Correlations that make electrons heavier are left out.", "In reality an actinide's 5f bands are much changed by spin–orbit coupling and by correlation, which are left out, so these figures are only a rough guide wherever those bands reach the Fermi level.", "These are the figures of the magnetic order that is given, and can change much with that order.", "The remaining notes are on the crystal's structure and ground state.", "A partly filled 5f shell has several states in r²SCAN, and a calculation can end in one that is up to 0.1 eV per atom above the lowest, with another gap and another ranking of the magnetic orders. In our tests, r²SCAN's volumes for metals with moments on plutonium ran from 6% too small to 10% too large.", "The ground state's moments on plutonium are the spins alone, without the orbital moments that spin–orbit coupling brings. The real moments on plutonium, and their order, may be quite different, and in many such metals they vanish.", "DFT can miss strong correlation in the 5f bands of plutonium, so the real states at the Fermi level may be quite different.", "r²SCAN can give a metal moments that are too large, or that the real one lacks, and can choose the wrong order."], "caution": "The crystal's structure or ground state is in some doubt; see the notes after the results.", "structure": {"cell": {"a": 10.973, "b": 4.556, "c": 10.74, "beta": 132.35}, "sites": [["Pu", "2a", 0, 0, 0], ["Pu", "4i", 0.0467, 0, 0.6841], ["Au", "4i", 0.3187, 0, 0.4055], ["Au", "4i", 0.3564, 0, 0.0732], ["Al", "4i", 0.3295, 0, 0.6684]], "relaxed_in": "r²SCAN", "starting_structure": "a calculated one from the Open Quantum Materials Database"}, "values": {"plasma_frequency_eV": 1.81, "rms_fermi_velocity_1e5_m_per_s": 1.84, "resistivity_times_mean_free_path_1e-16_ohm_m2": 31.5, "lowest_plasma_frequency_eV": 1.39, "highest_plasma_frequency_eV": 2.28, "resistivity_times_mean_free_path_along_best_axis_1e-16_ohm_m2": 21.7, "resistivity_times_mean_free_path_along_worst_axis_1e-16_ohm_m2": 48.5}, "ground_state": {"method": "r²SCAN", "program": "dft", "energy_above_hull_meV_per_atom": 0, "magnetic_order": "antiferromagnetic", "kind_of_order_is_decided_in_this_method": false}, "notes_on_the_results": {"notes": ["The plasma frequency is 2.28 eV along b, 1.65 at 20° from the normal to the ab plane and 1.39 at 20° from a, with a root mean square of 1.81. On their own k-mesh, these sums have 0.81 states per eV and atom at the Fermi level.", "The resistivity times λ is 21.7 × 10⁻¹⁶ Ω m² along b, 35.0 at 14° from the normal to the ab plane and 48.5 at 14° from a, with a harmonic mean of 31.5.", "The remaining notes are on the crystal's structure and ground state.", "The crystal's relaxation moved far from the starting structure.", "The magnetic order is undecided, since the lowest states are too close to rank with confidence.", "Spin–orbit coupling takes the ground state's density of states at the Fermi level from 0.83 to 1.02 per eV per atom. So large a change may come from a sharp peak, and is then unreliable."]}, "run_times": {"this_property": ["r²SCAN single point with band energies, with its SCF unconverged, 18 runs (18 atoms, 225 k-points, spin-polarised): from 5.8 min (bands at 416 k-points) to 23 min (bands at 364 k-points) on 16 vCPUs, summing to 2.7 h.", "r²SCAN single point with band energies, 10 runs (18 atoms, 225 k-points, spin-polarised): from 1.8 min (bands at 61 k-points) to 4.7 min (bands at 416 k-points) on 32 vCPUs (AMD EPYC), summing to 30 min.", "r²SCAN single point with band energies, 8 runs (18 atoms, 225 k-points, spin-polarised): from 8.1 min (bands at 320 k-points) to 17 min (bands at 365 k-points) on 16 vCPUs (AMD EPYC), summing to 79 min.", "BoltzTraP2, band interpolation and Boltzmann transport, 4 runs (18 atoms, 32 bands): from 5 s (61 irreducible k-points) to 12 s (1,093 irreducible k-points) on 4 vCPUs, summing to 29 s.", "BoltzTraP2, band interpolation and Boltzmann transport (18 atoms, 32 bands, 3,326 irreducible k-points): 31 s on 32 vCPUs (AMD EPYC).", "Together these used 81 vCPU-hours."]}}